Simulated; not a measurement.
{"formula": "Bi6MnSe10", "space_group": "R-3m", "property": "Bader charges", "method": {"name": "r²SCAN+rVV10, with Bader's analysis of the density", "program": "our DFT code", "known_error": "In our tests on over 100 crystals, our DFT code's and VASP's mean charges of an element differed by 0.01 e in the median, and by about 0.3 e at most, in perchlorates, where our DFT code's match a calculation with all the electrons."}, "notes": ["Sites are numbered by element in the order of the structure's list, and are given only where an element's atoms differ by 0.05 e or more.", "A Bader charge is not an oxidation state: in a salt it's usually smaller, and in an alloy it also counts how the atoms share the space.", "Our own script averages the atoms' charges, and gives any maximum of the density on a bond between two like atoms of a non-metal or metalloid to those atoms.", "The values leave out spin–orbit coupling.", "The remaining notes are on the crystal's structure and ground state.", "The ground state leaves out spin–orbit coupling, which may narrow or close its gap.", "Without spin–orbit coupling, the gap in r²SCAN+rVV10 of a compound of Pb, Bi or Po can be far wider than the real one, as it is in PbTe and Bi₂Te₃.", "r²SCAN+rVV10 can choose the wrong magnetic order, or give one to a crystal that really has none."], "caution": "The crystal's structure or ground state is in some doubt; see the notes after the results.", "structure": {"cell": {"a": 4.109, "c": 97.428}, "sites": [["Bi", "6c", 0, 0, 0.2372], ["Bi", "6c", 0, 0, 0.2983], ["Bi", "6c", 0, 0, 0.4694], ["Mn", "3a", 0, 0, 0], ["Se", "6c", 0, 0, 0.051], ["Se", "6c", 0, 0, 0.1161], ["Se", "6c", 0, 0, 0.1811], ["Se", "6c", 0, 0, 0.3478], ["Se", "6c", 0, 0, 0.4133]], "relaxed_in": "r²SCAN+rVV10", "starting_structure": "a guess, made by putting other elements into another crystal's structure, and relaxing or resizing it with learned potentials"}, "values": {"mean_charges_e": {"Bi": 1.1, "Mn": 1.18, "Se": -0.78}, "charges_of_unlike_sites_e": {"Se1": -0.66, "Se2": -0.9, "Se3": -0.65, "Se4": -1.03, "Se5": -0.65}, "mean_basin_volumes_Å3": {"Bi": 24.0, "Mn": 13.3, "Se": 31.7}}, "ground_state": {"method": "r²SCAN+rVV10", "program": "our DFT code", "energy_above_hull_meV_per_atom": 8, "magnetic_order": "ferromagnetic", "kind_of_order_is_decided_in_this_method": false}, "notes_on_the_results": {"notes": ["The remaining notes are on the crystal's structure and ground state.", "The magnetic order is undecided, since the lowest states are too close to rank with confidence.", "A further run with spin–orbit coupling ended with markedly other moments than the ground state's, which may or may not be the coupling's doing."]}, "run_times": {"this_property": ["Our DFT code, r²SCAN+rVV10 single point with Bader charges (17 atoms, 100 k-points, spin-polarised): 75 s on 16 vCPUs (AMD EPYC)."]}}